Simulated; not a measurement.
{"formula": "ScAgGe", "space_group": "P-62m", "property": "band gap", "method": {"name": "HSE06, without phonons or spin–orbit coupling", "program": "dft", "known_error": "In our tests HSE06 closed several narrow gaps, of up to 0.3 eV, and an optical one of 0.75 eV. A zero can also be false where the real crystal has a lower symmetry."}, "structure": {"cell": {"a": 6.886, "c": 4.027}, "sites": [["Sc", "3f", 0.4162, 0, 0], ["Ag", "3g", 0.746, 0, 0.5], ["Ge", "1a", 0, 0, 0], ["Ge", "2d", "1/3", "2/3", 0.5]], "relaxed_in": "r²SCAN", "starting_structure": "a calculated one from the Materials Project"}, "values": {"band_gap_eV": 0.0}, "ground_state": {"method": "r²SCAN", "program": "dft", "energy_above_hull_meV_per_atom": 0, "band_gap_eV": 0.0, "magnetic_order": "none"}, "notes_on_the_results": {"notes": ["The valence and conduction bands overlap, by at least 0.30 eV."]}, "run_times": {"this_property": ["HSE06 single point with band energies (9 atoms, 112 k-points, bands at 5 k-points): 77 s on 16 vCPUs (AMD EPYC)."]}}